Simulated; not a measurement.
{"formula": "MnPdIrO6", "space_group": "P-31c", "property": "electric field gradients and quadrupole couplings", "method": {"name": "r²SCAN+U (U = 1.7 eV on Mn)", "program": "our DFT code", "known_error": "In our tests on 74 crystals, none a known magnet or with a U, 83 quadrupole couplings lay typically 10% from the measured ones, but small ones can be far off, and in four salts with nearly degenerate d orbitals Fe's Mössbauer splittings were mostly 1.6 to 3 times too large."}, "notes": ["The gradients are for atoms at rest. Vzz is the tensor's principal value of largest size. A coupling is the size of eQVzz/h, for the isotope's tabulated quadrupole moment Q (Stone, IAEA, INDC(NDS)-0833, 2021). The gradients are calculated with harder PAW data than usual, which can change the gradients at elements other than Ir by about a tenth.", "Spin–orbit coupling is left out, which can move the gradients at and beside Ir. In our tests it moved some heavy elements' by next to nothing, and Bi's in Bi₂Se₃ by over half.", "The gradient at Ir is less sure than the known error says. In our repeats of gradients over 0.3 × 10²¹ V/m² that passed our other checks, our DFT code's and VASP's sizes differed by over a quarter at 17 of 48 sites of Ni and 12 of 44 of Ir, against 4% of all others.", "The gradients are those of the magnetic state, whose order, uneven filling of the orbitals or slight distortion can give a site a gradient or an asymmetry that the structure's symmetry forbids. Where it makes a site's atoms differ, the largest is given. An NQR line leaves out the hyperfine field of that order, which would split it.", "The remaining notes are on the crystal's structure and ground state.", "The magnetic orders were compared without spin–orbit coupling, which is strong on Ir, and can change which is lowest.", "r²SCAN+U can choose the wrong magnetic order, or give one to a crystal that really has none."], "caution": "Some of these results are doubtful; see the notes after them.", "structure": {"cell": {"a": 5.074, "c": 8.756}, "sites": [["Mn", "2b", 0, 0, 0], ["Pd", "2c", "1/3", "2/3", 0.25], ["Ir", "2d", "2/3", "1/3", 0.25], ["O", "12i", 0.0084, 0.3523, 0.6283]], "relaxed_in": "r²SCAN+U (U = 1.7 eV on Mn)", "starting_structure": "a calculated one from the Alexandria database"}, "values": {"sites": {"Mn": {"Vzz_1e21_V_per_m2": 0.92, "asymmetry": 0.0, "isotope": "55Mn", "quadrupole_coupling_size_MHz": 7.32, "highest_NQR_line_MHz": 2.2}, "Pd": {"Vzz_1e21_V_per_m2": null}, "O": {"Vzz_1e21_V_per_m2": -10.6, "asymmetry": 0.36, "isotope": "17O", "quadrupole_coupling_size_MHz": 6.58, "highest_NQR_line_MHz": 1.93}}}, "ground_state": {"method": "r²SCAN+U", "program": "our DFT code", "energy_above_hull_meV_per_atom": 121, "magnetic_order": "ferrimagnetic", "kind_of_order_is_decided_in_this_method": false}, "notes_on_the_results": {"notes": ["In 10²¹ V/m², Vzz comes out as −0.84 (asymmetry 0.00) at Pd. That isn't given as a value, since it's what is left of large parts that cancel, on which our codes have disagreed.", "By Löwdin's projections, Ir's d orbitals hold 6.69 electrons, and dxy + dx²−y² − (dxz + dyz)/2 − dz² is +0.06, with z along the axis of Vzz. These counts move charge from anions to cations, so they compare only between sites with like neighbours, and to about 0.03 electron. A positive imbalance makes Vzz more positive, but uneven p orbitals, which aren't counted, often outweigh it.", "At Mn and O, a coarser mesh of k-points may change the gradient by up to a quarter, or by 0.04 × 10²¹ V/m² where it is small.", "The remaining notes are on the crystal's structure and ground state.", "The electrons with a U may settle in several states, and this is the lowest that a search found in this cell.", "The crystal comes out as a metal with its U, which suits insulators: a U favours moments, and an order of charges or orbitals that would open a gap can be missed."]}, "run_times": {"this_property": ["Our DFT code, r²SCAN+U single point with electric field gradients, 2 runs (18 atoms, spin-polarised, 800 eV cutoff): 81 s (600 k-points) and 2.2 min (1,296 k-points) on 16 vCPUs (AMD EPYC).", "Our DFT code, r²SCAN+U single point (18 atoms, 600 k-points, spin-polarised): 45 s on 16 vCPUs (AMD EPYC).", "Together these used 69 vCPU-minutes."]}}